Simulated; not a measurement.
{"property": "adsorption energy", "adsorbate": "O3", "adsorbate_name": "ozone", "adsorbate_formula": "O3", "surface": "bare RuAl(110)", "series": ["Adsorption of oxidants on bare RuAl(110), changing the oxidant", "Adsorption of O3 on bare silicides and aluminides, changing the compound"], "definition": "The energy of the slab with one adsorbate, less those of the relaxed clean slab and the free adsorbate, so that a negative one means binding. It has no zero-point, thermal or spin–orbit term.", "method": "Plane-wave PAW DFT, with a dipole correction and Gaussian smearing of 0.2 eV, extrapolated to none. r²SCAN+rVV10 relaxed the slabs at a cutoff of 570 eV with a shifted 2×2 mesh, and their energies are single points with a Γ-centred 3×3 mesh. rev-vdW-DF2 and vdW-DF2 each relaxed the lowest structure and its references again, with no search of its own (so a looser form may be lower in it) and with the slab scaled to its own lattice, at 510 eV (570 for vdW-DF2). The free adsorbate is in a box, at Γ with 0.01 eV of smearing. The DFT code's cutoffs are the middle of a smooth edge, and its single points have its search for lower electronic states. The slab's runs have no spin, though r²SCAN+rVV10 would lower the clean one's free energy at this smearing by 0.04 eV by making it magnetic, which is probably an artefact.", "slab": "The slab was cut from the bulk crystal, with 4 atomic layers. The lowest 2 are held at the bulk's places. Its cell has 32 Ru and 32 Al, and one adsorbate on one side, which is 1.00 per nm².", "search": "The learned potential PET-MAD with D3 and another learned potential proposed poses from 208 starts and 24 further moves. DFT took a few steps in 10 trials, and went on to relax 4. The search was for the whole molecule, and didn't look for its reactions, whose products may lie much lower. Starts were put in contact, so a barrier may lie between the gas and a structure here.", "known_errors": "Against 21 measured energies of atoms, CH₃, CO and NO on late transition metals, most at a higher coverage than ours, r²SCAN+rVV10 failed our check. It missed them by 0.55 eV on average (23% of their mean), always binding too strongly, and changes between like cases by 0.14 eV (38%). The other methods' errors in the energies were 20% in rev-vdW-DF2, 8% in vdW-DF2 and 8% in RPBE. For CO and NO alone r²SCAN+rVV10's error was 51%, and it put CO on another site on 4 of 5 metals where it is measured on top. Against the RPA on its own structures, on Cu, Ru, Mo and TiN, r²SCAN+rVV10 bound molecules more strongly by 0.42 eV on average (44%, in 38 cases), and atoms and radicals by 0.45 eV (12%, in 17). rev-vdW-DF2 did so by 21% and 13%. In 70 random cases, two searches that were at least as thorough as this one differed by over 0.05 eV in five (by up to 1.2 eV, or about 50%), and in a sixth only one of them found a minimum with the molecule whole. So a lower structure is missed in a few per cent or more. In 25 cases, 1.3 to 2 times the area moved the energy by 0.02 eV on average (1%), and 0.19 at most. On ten metallic faces two more held layers moved CO's and O's energies by 0.06 eV on average (2%), and by 0.13 at most.", "outcome": "No start stayed whole when DFT relaxed it, even one that began with no bond to the surface, so there is no value for the whole adsorbate. The rest is for the lowest product of those starts or of the same at other sites, which needn't be the lowest that there is.", "energy_of_that_product_eV": {"r²SCAN+rVV10": -11.71, "rev-vdW-DF2": -10.86, "vdW-DF2": -11.15}, "agreement": "The 3 functionals agree on the sign. They span 0.85 eV, or 7% of r²SCAN+rVV10's value.", "in_r²SCAN+rVV10": {"geometry": {"about": "A bond here is a distance within 0.4 Å of the sum of two covalent radii, or 0.3 Å with H.", "binding": "It is split into 3 × O (bonded to the surface's Al and Ru). Within the adsorbate 2 O–O bonds opened.", "bonds_to_the_surface": {"adsorbate O (which had bonds to 1 O) to surface Ru": {"ang": [2.01, 2.02, 2.02, 2.04], "bond_index_ICOBI": [0.47, 0.47, 0.46, 0.45]}, "adsorbate O (which had bonds to 2 O) to surface Al": {"ang": [1.77], "bond_index_ICOBI": [0.64]}, "adsorbate O (which had bonds to 2 O) to surface Ru": {"ang": [2.03, 2.05], "bond_index_ICOBI": [0.46, 0.43]}, "adsorbate O (which had bonds to 1 O) to surface Al": {"ang": [1.78, 1.78], "bond_index_ICOBI": [0.62, 0.61]}}, "height_of_its_lowest_O_over_the_outermost_Al_and_Ru_ang": 1.08, "largest_move_in_the_slab_but_for_H_ang": {"Al": 0.31}, "shortest_distance_to_its_periodic_images_ang": 6.1}, "rVV10's_term_within_the_whole_eV": -0.25, "bader_charges_e": {"net_on_the_adsorbate's_atoms": -3.67, "at_its_closest_bonds_before_and_after": {"surface Al": [1.72, 2.14], "adsorbate O (which had bonds to 1 O)": [-0.12, -1.22], "adsorbate O (which had bonds to 2 O)": [0.23, -1.22], "surface Ru": [-1.84, -1.29]}}, "dipole_of_the_free_adsorbate_debye": 0.65, "work_function_clean_and_covered_eV": [4.82, 5.18], "d_band_centre_of_the_clean_site_from_the_fermi_level_eV": {"Ru": -0.92}, "other_relaxed_structures": [{"binding": "It is split into 3 × O (bonded to the surface's Al and Ru). Within the adsorbate 2 O–O bonds opened.", "energy_from_the_same_zero_eV": -11.62}], "structure": {"about": "In Å, from the slab's nearest atom, with z along the outward normal.", "cell_ang": [[11.907, 0.0, 0.0], [-5.954, 8.42, 0.0], [0.0, 0.0, 23.0]], "adsorbate": ["O -3.00 0.94 1.07", "O -0.01 -1.40 1.08", "O 2.90 -1.38 1.08"], "nearest_atoms_of_the_slab": ["Al 0.00 0.00 0.00", "Al 2.94 0.06 0.03", "Al -3.03 -0.49 0.01", "Ru 4.34 -2.33 0.03", "Ru -1.59 1.93 0.03", "Ru -4.47 1.85 0.03", "Ru -1.42 -2.40 0.02", "Ru 1.46 -2.40 0.06", "Al -3.03 3.98 -0.13", "Al 0.03 -4.50 -0.09", "Al -3.01 1.86 -2.13", "Al -0.03 -2.34 -2.12", "Al 2.94 -2.34 -2.13", "Al 5.94 -0.32 -0.04", "Ru 1.46 -0.24 -2.06", "Ru -1.52 -0.24 -2.06", "Ru -4.48 -0.24 -2.09", "Ru 4.42 -0.24 -2.09", "Ru 4.56 1.91 -0.02"]}}, "as_the_other_functionals_relaxed_it": {"rev-vdW-DF2": {"lattice_longer_by_percent": 0.5, "bond_from_its_O_to_Ru_ang": 2.02}, "vdW-DF2": {"lattice_longer_by_percent": 2.7, "bond_from_its_O_to_Al_ang": 1.78}}, "orbital_levels_from_the_vacuum_eV": {"about": "An empty level within 1.2 eV of the vacuum is left out.", "r²SCAN+rVV10": {"free_adsorbate": {"highest_filled": -8.2, "lowest_empty": -6.0}}}, "runs_below": "They are those on the slab with its adsorbate, and any that ran out of memory. The references' had like inputs, and are left out with their warnings. The first steps were stopped after six on purpose, which the DFT code can call a failure.", "run_times": ["relaxations with a learned potential, and not DFT (67 atoms): 25 s on one shared H100.", "search for poses with the learned potential PET-MAD-S 1.6.0 and D3 (67 atoms): 365 s on 16 vCPUs (AMD EPYC).", "r²SCAN+rVV10 first steps from several poses in the DFT code, 3 runs (67 atoms): 143 to 310 s each on 8 vCPUs (AMD EPYC, Intel Xeon).", "r²SCAN+rVV10 relaxation, 2 runs (67 atoms): 245 to 333 s each on 8 vCPUs (Intel Xeon).", "r²SCAN+rVV10 single point, 2 runs (67 atoms): 257 to 313 s each on 8 vCPUs (AMD EPYC, Intel Xeon).", "rev-vdW-DF2 relaxation (67 atoms): 45 s on 8 vCPUs (AMD EPYC).", "rev-vdW-DF2 single point (67 atoms): 38 s on 8 vCPUs (AMD EPYC).", "vdW-DF2 relaxation (67 atoms): 98 s on 8 vCPUs (AMD EPYC).", "vdW-DF2 single point (67 atoms): 146 s on 8 vCPUs (Intel Xeon)."]}